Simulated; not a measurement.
{"formula": "WS2", "space_group": "P6_3/mmc", "property": "point defect", "of": {"defect": "S vacancy"}, "method": {"name": "HSE06 supercell at one k-point, with the atoms held where r²SCAN+rVV10 left them after a search in PBEsol, and corrected for its size", "program": "VASP 6.6.1, with our DFT code for the band gap and the permittivities, and pydefect 0.10.1 for the correction", "known_error": "Seven anion vacancies' levels were 0.5 eV from measured ones on average."}, "notes": ["Charges from +2 to −2 were calculated, in a supercell of 54 atoms whose images lie 9.5 Å apart. There, at one mean-value k-point, away from Γ, VASP relaxed nine defect structures with PBEsol, and then, with r²SCAN+rVV10, the best at each charge that the defect held. A relaxation stops, often at its first step in the second functional, once it is predicted to gain under 4 meV more in the first or 8 meV in the second, and that gain is counted. One that runs out of steps may have up to 50 meV left. The size correction (after Kumagai and Oba) uses a static permittivity of 5.2 to 13.2 by axis.", "The remaining notes are on the crystal's structure and ground state.", "A crystal with this formula and space group has been made, but this one began from another, predicted structure, and needn't have the same arrangement of atoms.", "The gap in r²SCAN+rVV10 is typically 20 to 30% too narrow, by our tests."], "structure": {"cell": {"a": 3.173, "c": 12.623}, "sites": [["W", "2b", 0, 0, 0.25], ["S", "4f", "1/3", "2/3", 0.1263]], "relaxed_in": "r²SCAN+rVV10", "starting_structure": "a calculated one from the Open Quantum Materials Database"}, "values": {"host_band_gap_eV": 1.66, "stable_charges": [0, -1], "transition_levels": [{"charges": "0/-1", "above_valence_band_eV": 1.3, "below_conduction_band_eV": 0.36}]}, "ground_state": {"method": "r²SCAN+rVV10", "program": "our DFT code", "energy_above_hull_meV_per_atom": 6, "magnetic_order": "none"}, "notes_on_the_results": {"notes": ["VASP then ran HSE06 on three of the defect's structures and on the perfect cell, with the atoms held. Those are the states that were stable in r²SCAN or might become so, and the hybrid hasn't tested any other charge. The valence-band top is the perfect cell's highest level, moved by r²SCAN's step from its k-point to the true top, and the gap of 1.7 eV is HSE06's by our DFT code. These values leave out spin–orbit coupling, which narrows the ground state's gap by 0.06 eV.", "As the Fermi level rises through the gap, the defect's charge goes from 0 to −1. (0/−1) lies 1.30 eV above the valence-band top and 0.36 eV below the conduction-band bottom. No positive state was found to be stable in the gap.", "Counting from the valence-band top, the study from r²SCAN+rVV10's energies, in the same gap, has (0/−1) at 1.23 eV.", "At a charge of 0, its 3 nearest W (at first 2.41 Å away) move about 0.05 Å inwards. At a charge of −1, with one unpaired electron and 74% of the atoms' spin on two W, its 3 nearest W (at first 2.41 Å away) move about 0.05 Å inwards.", "The remaining notes are on the crystal's structure and ground state.", "The crystal lies 6 meV per atom above another structure of this formula, a measured one (COD 9012191) in space group P6_3/mmc too but with its atoms arranged differently."]}, "run_times": {"this_property": ["Our DFT code, r²SCAN single point, 2 runs (6 atoms): 3 s (98 k-points) and 4 s (432 k-points) on 4 vCPUs (AMD EPYC).", "Our DFT code, r²SCAN single point with band energies, 4 runs (6 atoms): from 3 s (98 k-points, bands at 14 k-points) to 6 s (243 k-points, bands at 4 k-points) on 4 vCPUs (AMD EPYC), summing to 19 s.", "Our DFT code, HSE06 single point with band energies (6 atoms, 243 k-points, bands at 4 k-points): 52 s on 16 vCPUs (AMD EPYC).", "Our DFT code, r²SCAN DFPT Γ-point phonons, permittivity and Born charges with their ground state (6 atoms, 243 k-points, further k-points of its own for the field's response): 17 s on 16 vCPUs (AMD EPYC).", "pydefect, finite-size charge corrections, 11 runs: 2 to 3 s each on 4 vCPUs (AMD EPYC), summing to 27 s.", "Its runs, timed or not, include those on the perfect crystal, and the semilocal search for the defect's structures."]}}